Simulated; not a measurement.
{"material": "amorphous SiO₂/largely crystalline HfO₂ with an oxide layer of 75% Ce and 25% Gd", "family": "dipole layers between amorphous silica and largely crystalline hafnia", "design": {"dopant": "Ce", "codopant": "Gd", "share": 25}, "added_cations_1e14_per_cm2": {"Ce": 5.44, "Gd": 1.81}, "method": "Learned potentials made this structure. NEP89 quenched the two films, and PET-MAD relaxed them, and then, with every mass set to 25 u, melted the middle of the stack at 5000 K, held it at 3200 K for 4.5 ps, cooled it to 1400 K in 9 ps and then to 100 K, and relaxed it. r²SCAN in VASP at 420 eV (PAW, Γ point, dipole correction) then relaxed it for up to 12 steps, towards 0.12 eV/Å. Atoms tagged 0 stayed where the potentials put them, and those tagged 2 moved as one body. A threshold shift is the vacuum step of a blank, which is the same stack with a layer of HfO₂, less this stack's. The learned potential is poor for open 4f shells, so it melted Y in place of Gd, and only the DFT relaxation tells the two apart. There Gd is trivalent, with its 4f electrons held in the core, so their levels are left out of the gap. Our DFT code has no PAW file of Eu, Gd or Yb with 4f in the core, so VASP calculated these cells. The undoped ones are our DFT code's.", "check_against_measurements": "This method missed its check: for six elements, differences between mean shifts were 0.32 V off, where 0.25 was allowed and predicting no change gives 0.44. That supports a large change's direction, and not its size. The other quantities are unchecked. No measured shift was compared for Ce. Measured with Gd alone, in other stacks: about −0.35 V from a cap of unknown dose, though +0.11 V without the gate's silicon overlayer (Caraveo-Frescas et al., Applied Physics Letters, 2012).", "limits": "There is no silicon channel, gate metal or fixed charge, and the layer was put at the interface by hand. The potentials have no explicit long-range electrostatics. PET-MAD's energies favour large dipoles more than r²SCAN's do, so it probably exaggerates differences between layers. The slab's free faces can set its gap. The melt's height is fixed by an assumed volume for each oxide, which the added thickness mostly repeats.", "note": "This is one small glass. Its step scatters from glass to glass by 0.6 to 1.2 V, depending on the layer, so only the mean of many is a prediction. A state's shares are of its weight inside VASP's PAW spheres, and another division would give other shares.", "zero_of_the_shifts": "The blank only adds HfO₂ to HfO₂, which should shift nothing, yet its vacuum step lies 0.26 ± 0.05 V from that of the stack with no layer, for an unknown cause. So the zero of these shifts is unsure by about that much, and those from the blank were mostly more negative than the measured ones.", "threshold_shift_of_all_cells_V": {"mean": -0.508, "standard_error": 0.065, "cells": 121, "mean_from_the_stack_with_no_layer": -0.233}, "r2SCAN": {"vacuum_step_hafnia_less_silica_eV": -0.888, "slab_gap_eV": 1.112, "highest_filled_state_shares": {"O": 0.95, "Si": 0.0, "Hf": 0.05, "Gd": 0.0, "Ce": 0.0}, "lowest_empty_state_shares": {"O": 0.02, "Si": 0.0, "Hf": 0.0, "Gd": 0.0, "Ce": 0.98}, "threshold_shift_V": -0.73, "largest_force_left_eV_per_angstrom": 0.139, "dopants": {"Ce": {"effective_coordination_number": 4.38, "oxygen_bond_angstrom": 2.215, "share_of_its_oxygens_on_Si": 0.38, "share_of_its_oxygens_on_Hf": 0.62}, "Gd": {"effective_coordination_number": 6.0, "oxygen_bond_angstrom": 2.324, "share_of_its_oxygens_on_Si": 0.62, "share_of_its_oxygens_on_Hf": 0.62}}, "Si_O_Si_bridges": 40, "oxygens_on_one_Si": 16, "O_O_bonds": 0}, "structure_from_the_learned_potentials": {"cell_angstrom": [10.5, 10.5, 30.0], "elements": "O O O O Si O Si O O O O O Si O O Si Si Si O Si Si O O O Si O Si O O Si O O O Si O O O O O Si Si O O Si O O O O O Si Si O O O O O O Si Si O Si O O O Si Si O O Si O O Si O O Hf Hf O O O O O O O O O Hf Hf O Hf O Hf Hf Hf Hf O O Hf O Hf O O O O O O O O Hf Hf O Hf Hf Hf O O O Hf O O O O O O Hf O Hf O O O O O O Hf Hf O O O Hf O O O O Hf Hf O O Gd Gd O O O O Ce Ce O O O Ce O Ce Ce O Ce O O O O", "tags": "10110000110111101011100100001110110111110001000101110100000011100101001011211212112221121211122221221211121222221122222121121111121221211112221211111111111111111111111", "positions_angstrom": [[10.257, 9.107, 12.741], [8.443, 6.073, 8.03], [4.402, 7.88, 13.458], [3.98, 7.602, 16.383], [9.724, 2.888, 8.511], [2.887, 0.908, 8.216], [4.263, 3.494, 7.183], [10.034, 6.24, 6.02], [0.88, 8.986, 10.323], [2.448, 9.222, 12.441], [4.219, 4.968, 6.517], [1.054, 6.967, 12.249], [3.417, 1.852, 9.487], [10.083, 6.403, 10.361], [2.309, 5.729, 10.348], [7.697, 0.242, 6.041], [1.557, 2.771, 11.927], [8.454, 5.959, 6.397], [6.386, 3.918, 12.039], [0.907, 5.76, 11.141], [6.35, 5.321, 11.233], [3.634, 6.554, 8.378], [2.22, 6.694, 6.214], [8.752, 3.337, 16.514], [1.938, 1.7, 7.129], [7.77, 4.581, 5.806], [6.352, 8.117, 6.3], [4.83, 7.526, 6.156], [7.678, 5.165, 10.26], [5.87, 0.367, 10.971], [5.703, 3.35, 15.955], [3.028, 2.708, 6.427], [8.911, 8.815, 9.221], [9.025, 5.593, 9.438], [8.655, 2.882, 7.324], [9.11, 2.109, 9.804], [0.757, 9.807, 15.385], [5.01, 5.467, 10.328], [2.233, 2.199, 10.532], [9.532, 3.314, 15.043], [7.491, 9.409, 8.684], [9.236, 10.458, 5.597], [0.541, 7.594, 8.115], [1.012, 8.603, 11.915], [6.641, 9.567, 5.568], [3.904, 3.24, 8.776], [10.012, 4.357, 9.146], [6.633, 9.877, 9.951], [6.643, 8.289, 7.883], [3.729, 6.391, 9.966], [5.505, 6.667, 13.675], [3.899, 7.795, 10.771], [7.672, 0.173, 7.675], [0.308, 1.817, 12.361], [0.144, 10.117, 7.882], [0.609, 8.67, 5.714], [5.844, 3.1, 7.012], [0.024, 8.908, 8.963], [0.727, 7.261, 6.514], [7.322, 1.73, 5.489], [7.66, 9.887, 15.773], [6.931, 1.305, 11.747], [5.005, 9.921, 11.982], [1.306, 0.767, 5.957], [0.179, 10.134, 6.252], [3.976, 8.699, 12.115], [0.671, 2.4, 7.93], [10.247, 10.454, 18.183], [3.73, 6.478, 6.781], [7.495, 7.1, 5.754], [4.718, 1.21, 10.183], [7.357, 3.101, 6.395], [8.436, 3.385, 18.993], [5.947, 3.852, 19.215], [7.448, 7.14, 24.083], [3.927, 3.921, 19.571], [10.221, 8.695, 20.807], [8.595, 1.891, 24.511], [2.731, 1.069, 16.346], [8.922, 3.642, 22.698], [8.68, 0.652, 16.061], [4.513, 9.074, 20.858], [3.345, 5.387, 24.509], [0.948, 3.638, 22.505], [0.909, 8.89, 24.464], [8.965, 1.609, 17.877], [1.81, 2.869, 16.882], [8.597, 8.889, 24.511], [0.862, 3.542, 20.297], [6.196, 3.643, 22.498], [5.036, 1.436, 16.742], [0.005, 0.079, 20.204], [4.625, 7.179, 20.133], [7.448, 3.64, 24.085], [3.351, 8.894, 24.508], [6.155, 8.892, 24.452], [4.787, 8.893, 22.978], [9.788, 4.878, 14.864], [10.039, 8.891, 22.989], [3.35, 1.891, 24.507], [1.662, 4.951, 16.726], [3.667, 3.64, 22.69], [0.725, 4.23, 11.671], [6.634, 6.998, 14.782], [2.581, 2.592, 20.307], [3.671, 7.141, 22.698], [1.891, 10.456, 19.86], [4.787, 1.892, 22.978], [7.451, 0.139, 24.084], [0.906, 1.892, 24.466], [10.038, 1.892, 22.99], [2.2, 3.639, 24.088], [3.781, 0.308, 20.093], [7.586, 5.766, 17.26], [8.92, 7.144, 22.693], [6.15, 5.391, 24.455], [2.2, 7.14, 24.089], [6.197, 7.139, 22.496], [0.95, 7.143, 22.504], [0.114, 7.083, 18.38], [3.67, 0.143, 22.691], [6.146, 7.8, 19.052], [8.39, 0.798, 19.67], [2.205, 0.14, 24.09], [0.395, 2.455, 15.378], [2.619, 6.54, 17.645], [3.693, 2.994, 17.727], [4.578, 5.361, 20.922], [4.973, 1.9, 20.749], [0.903, 5.395, 24.456], [2.657, 7.468, 19.598], [8.593, 5.393, 24.508], [4.784, 5.39, 22.98], [10.358, 8.821, 16.923], [6.154, 1.893, 24.452], [10.352, 5.337, 20.829], [10.223, 1.968, 20.92], [0.793, 7.027, 20.287], [9.982, 7.266, 15.682], [8.923, 0.14, 22.698], [0.949, 0.14, 22.509], [6.198, 0.14, 22.498], [6.898, 3.904, 17.459], [10.034, 5.394, 22.984], [4.391, 0.199, 18.255], [6.072, 10.066, 16.091], [9.809, 5.514, 16.977], [9.955, 0.42, 14.004], [8.796, 5.477, 12.595], [8.698, 2.517, 13.897], [1.842, 8.444, 17.201], [4.73, 5.28, 13.917], [6.164, 7.499, 17.061], [8.971, 6.981, 13.731], [2.059, 4.982, 19.377], [2.793, 2.996, 12.951], [0.44, 2.702, 18.31], [7.167, 2.42, 20.418], [4.389, 5.908, 18.355], [2.947, 9.568, 15.753], [4.852, 3.127, 13.731], [6.35, 6.614, 12.234], [8.512, 2.896, 11.706], [8.188, 9.454, 14.306], [4.668, 1.339, 14.698], [8.157, 8.773, 16.899], [6.832, 1.776, 17.751]]}, "structure_after_r2SCAN": {"cell_angstrom": [10.5, 10.5, 30.0], "elements": "O O O O Si O Si O O O O O Si O O Si Si Si O Si Si O O O Si O Si O O Si O O O Si O O O O O Si Si O O Si O O O O O Si Si O O O O O O Si Si O Si O O O Si Si O O Si O O Si O O Hf Hf O O O O O O O O O Hf Hf O Hf O Hf Hf Hf Hf O O Hf O Hf O O O O O O O O Hf Hf O Hf Hf Hf O O O Hf O O O O O O Hf O Hf O O O O O O Hf Hf O O O Hf O O O O Hf Hf O O Gd Gd O O O O Ce Ce O O O Ce O Ce Ce O Ce O O O O", "tags": "10110000110111101011100100001110110111110001000101110100000011100101001011211212112221121211122221221211121222221122222121121111121221211112221211111111111111111111111", "positions_angstrom": [[10.198, 8.896, 12.717], [8.443, 6.073, 8.03], [4.41, 7.805, 13.445], [3.927, 7.366, 16.335], [9.724, 2.888, 8.511], [2.887, 0.908, 8.216], [4.263, 3.494, 7.183], [10.034, 6.24, 6.02], [0.878, 8.941, 10.331], [2.403, 9.135, 12.49], [4.219, 4.968, 6.517], [1.137, 6.854, 12.212], [3.417, 1.847, 9.487], [10.033, 6.35, 10.425], [2.259, 5.621, 10.25], [7.697, 0.242, 6.041], [1.521, 2.681, 11.935], [8.454, 5.959, 6.397], [6.309, 3.811, 11.973], [0.899, 5.664, 11.111], [6.304, 5.226, 11.196], [3.634, 6.554, 8.378], [2.22, 6.694, 6.214], [8.626, 3.099, 16.466], [1.938, 1.7, 7.129], [7.77, 4.581, 5.806], [6.352, 8.117, 6.3], [4.83, 7.526, 6.156], [7.625, 5.134, 10.215], [5.84, 0.321, 10.975], [5.571, 3.192, 15.938], [3.028, 2.708, 6.427], [8.91, 8.818, 9.225], [8.993, 5.571, 9.443], [8.655, 2.882, 7.324], [9.112, 2.113, 9.803], [0.672, 9.552, 15.385], [4.96, 5.417, 10.32], [2.229, 2.163, 10.538], [9.44, 3.093, 15.021], [7.491, 9.409, 8.684], [9.236, 10.458, 5.597], [0.541, 7.594, 8.115], [0.995, 8.482, 11.905], [6.641, 9.567, 5.568], [3.904, 3.24, 8.776], [10.012, 4.357, 9.146], [6.613, 9.844, 9.95], [6.643, 8.289, 7.883], [3.678, 6.329, 9.95], [5.471, 6.555, 13.634], [3.815, 7.714, 10.792], [7.672, 0.173, 7.675], [0.265, 1.732, 12.354], [0.144, 10.117, 7.882], [0.609, 8.67, 5.714], [5.844, 3.1, 7.012], [0.024, 8.908, 8.963], [0.727, 7.261, 6.514], [7.322, 1.73, 5.489], [7.564, 9.66, 15.707], [6.898, 1.239, 11.769], [4.941, 9.86, 11.945], [1.306, 0.767, 5.957], [0.179, 10.134, 6.252], [3.932, 8.632, 12.119], [0.671, 2.4, 7.93], [10.15, 10.212, 18.111], [3.73, 6.478, 6.781], [7.495, 7.1, 5.754], [4.712, 1.205, 10.195], [7.357, 3.101, 6.395], [8.357, 3.145, 18.925], [5.867, 3.58, 19.182], [7.342, 6.879, 23.968], [3.857, 3.555, 19.58], [10.116, 8.448, 20.729], [8.49, 1.63, 24.396], [2.661, 0.853, 16.241], [8.816, 3.381, 22.583], [8.563, 0.44, 15.996], [4.375, 8.808, 20.754], [3.24, 5.126, 24.394], [0.843, 3.377, 22.39], [0.804, 8.629, 24.349], [8.884, 1.372, 17.802], [1.762, 2.642, 16.824], [8.492, 8.628, 24.396], [0.781, 3.268, 20.205], [6.091, 3.382, 22.384], [4.962, 1.209, 16.688], [-0.082, -0.182, 20.129], [4.554, 6.903, 20.073], [7.343, 3.379, 23.97], [3.246, 8.633, 24.393], [6.05, 8.631, 24.338], [4.682, 8.632, 22.863], [9.706, 4.659, 14.848], [9.934, 8.63, 22.874], [3.245, 1.63, 24.392], [1.649, 4.697, 16.66], [3.562, 3.379, 22.575], [0.726, 4.151, 11.678], [6.611, 6.819, 14.754], [2.458, 2.214, 20.234], [3.566, 6.88, 22.583], [1.782, 10.084, 19.746], [4.682, 1.631, 22.863], [7.346, -0.122, 23.97], [0.801, 1.631, 24.351], [9.933, 1.63, 22.875], [2.095, 3.378, 23.973], [3.64, 0.041, 20.012], [7.503, 5.522, 17.208], [8.815, 6.883, 22.578], [6.045, 5.13, 24.34], [2.095, 6.879, 23.974], [6.092, 6.878, 22.382], [0.844, 6.882, 22.389], [-0.033, 6.898, 18.35], [3.565, -0.118, 22.576], [6.089, 7.564, 19.038], [8.281, 0.542, 19.565], [2.1, -0.121, 23.975], [0.298, 2.237, 15.376], [2.627, 6.248, 17.592], [3.627, 2.709, 17.708], [4.472, 5.079, 20.832], [4.856, 1.649, 20.646], [0.798, 5.134, 24.342], [2.567, 7.122, 19.527], [8.488, 5.132, 24.393], [4.679, 5.129, 22.865], [10.269, 8.546, 16.911], [6.049, 1.632, 24.337], [10.292, 5.082, 20.706], [10.125, 1.707, 20.813], [0.687, 6.801, 20.224], [9.875, 7.022, 15.651], [8.818, -0.121, 22.584], [0.844, -0.122, 22.394], [6.093, -0.121, 22.384], [6.794, 3.681, 17.426], [9.929, 5.133, 22.869], [4.263, -0.048, 18.173], [5.977, 9.831, 16.041], [9.74, 5.232, 17.014], [9.88, 0.217, 13.966], [8.718, 5.121, 12.586], [8.602, 2.313, 13.878], [1.76, 8.116, 17.132], [4.678, 5.177, 13.832], [6.119, 7.284, 17.042], [8.886, 6.732, 13.733], [2.043, 4.618, 19.288], [2.732, 2.865, 12.997], [0.349, 2.492, 18.211], [7.101, 2.162, 20.362], [4.392, 5.684, 18.283], [2.848, 9.303, 15.742], [4.81, 2.996, 13.721], [6.364, 6.508, 12.222], [8.482, 2.857, 11.731], [8.099, 9.21, 14.245], [4.643, 1.178, 14.66], [8.086, 8.555, 16.832], [6.739, 1.561, 17.669]]}, "run_times": ["melt and quench of 2 cells with the learned potential PET-MAD, 64 runs (167 atoms): 2,707 to 6,148 s each on 4 vCPUs (AMD EPYC, Intel Xeon).", "r²SCAN relaxation in VASP, 127 runs (167 atoms): 1,610 to 22,745 s each on 16 vCPUs (AMD EPYC, Intel Xeon).", "HSE06 single point in VASP, 4 runs (167 atoms): 1,684 to 2,945 s each on 16 vCPUs (AMD EPYC, Intel Xeon).", "r²SCAN relaxation in VASP, with no result as it passed its time limit: 24,004 s on 16 vCPUs (Intel Xeon)."]}